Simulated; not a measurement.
{"formula": "Ba5CaAu3", "space_group": "P2/m", "property": "Bader charges", "method": {"name": "r²SCAN, with Bader's analysis of the density", "program": "our DFT code", "known_error": "In our tests on over 100 crystals, our DFT code's and VASP's mean charges of an element differed by 0.01 e in the median, and by about 0.3 e at most, in perchlorates, where our DFT code's match a calculation with all the electrons."}, "notes": ["Sites are numbered by element in the order of the structure's list, and are given only where an element's atoms differ by 0.05 e or more.", "A Bader charge is not an oxidation state: in a salt it's usually smaller, and in an alloy it also counts how the atoms share the space.", "Our own script averages the atoms' charges, and gives any maximum of the density on a bond between two like atoms of a non-metal or metalloid to those atoms.", "Electrons between the atoms, as in an electride, count as an atom's unless the density has a maximum there.", "The values leave out spin–orbit coupling."], "values": {"mean_charges_e": {"Ba": 0.97, "Ca": 1.05, "Au": -1.96}, "charges_of_unlike_sites_e": {"Ba1": 0.99, "Ba2": 1.05, "Ba3": 0.93, "Ba4": 0.93, "Ba5": 0.94, "Au1": -1.85, "Au2": -1.78, "Au3": -2.13, "Au4": -1.95}, "mean_basin_volumes_Å3": {"Ba": 43.3, "Ca": 29.3, "Au": 57.7}}, "structure": {"cell": {"a": 7.64, "b": 4.759, "c": 23.055, "beta": 92.14}, "sites": [["Ba", "2m", 0.2565, 0, 0.8852], ["Ba", "2m", 0.2996, 0, 0.2375], ["Ba", "2m", 0.3157, 0, 0.5741], ["Ba", "2n", 0.175, 0.5, 0.4027], ["Ba", "2n", 0.236, 0.5, 0.0604], ["Ca", "2n", 0.2071, 0.5, 0.7295], ["Au", "1a", 0, 0, 0], ["Au", "1h", 0.5, 0.5, 0.5], ["Au", "2m", 0.0288, 0, 0.6746], ["Au", "2n", 0.481, 0.5, 0.8262]], "relaxed_in": "r²SCAN", "starting_structure": "a calculated one from the Alexandria database"}, "ground_state": {"method": "r²SCAN", "program": "our DFT code", "energy_above_hull_meV_per_atom": 14, "magnetic_order": "none"}, "run_times": {"this_property": ["Our DFT code, r²SCAN single point with Bader charges (18 atoms, 126 k-points): 34 s on 16 vCPUs (AMD EPYC)."]}}